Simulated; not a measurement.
{"series": "Crystals of In with 1 ligand bound by 1 Cl, 2 ligands bound by 2 N", "what_changes": "the ligands, or the crystal's form", "about": "These values are gathered from the members' own records, and the series may have further members that aren't given here. A pair of members is compared in the methods that have both. The methods disagree on it if two put it in opposite orders, each by more than any stated margin, and it's otherwise too close to tell if one is within that margin. Signs are counted likewise. A percentage is null where the mean size is within the margin. Agreement between methods doesn't show that they're right.", "quantities": [{"quantity": "the static energy of sublimation, in kJ/mol", "methods_and_checks": ["Plane-wave PAW DFT in VASP 6.6.1, at 520 eV, without spin–orbit coupling. rev-vdW-DF2 relaxed the crystal, with its cell and in its starting symmetry unless a mode at Γ proved clearly unstable, and the free molecule. r²SCAN-D4, r²SCAN+rVV10 and, in all but the dearest crystals, PBE0-D4 are single points on those structures. The compound is taken to stay this crystal and to evaporate whole: melting, other crystal forms, the loss of a ligand and decomposition weren't calculated, so a value doesn't show that it can be sublimed. In a check against measurements, rev-vdW-DF2 met our marks for enthalpies and temperatures, but missed our mark for changes between like compounds. They're mostly halides, carbonyls, cyclopentadienyls and β-diketonates, with no amide or alkoxide. Some vibrations, single points and gases' shapes were redone after its first scores. On 69 measured crystals the enthalpy's mean error was 13% in rev-vdW-DF2, 13% in r²SCAN-D4, 19% in r²SCAN+rVV10 and 11% in PBE0-D4, with biases of +8%, +3%, +17% and +3%. Part of that is the measurements', as two of one compound differ by 13% on average, in the 39 that have several. In rev-vdW-DF2 the change between 92 like pairs was off by 14 kJ/mol (81% of its mean size), with the right sign in 40 of the 53 changes of 10 kJ/mol or more. On 29, the kelvins at which a measured pressure is reached were off by 8%, 12%, 8% and 12%, in that order of methods, and the pressures by a mean 1.0, 1.6, 1.0 and 1.7 powers of ten. For the 16 metal-organics, hypothetical packings included, log10 of the calculated pressure over the measured one averaged +1.2, +1.9, +0.1 and +2.4, and 9 M(acac)3's entropies of sublimation were 12 to 20% too high, which r²SCAN+rVV10's high enthalpies offset. Hypothetical packings were off by 24% in 25 enthalpies and 15% in 6 temperatures, in rev-vdW-DF2. The worst temperature, ZrBr4's, was off by -44%."], "members": [{"member": "In(iPr-amd)2Cl (iPr-amd is CC(C)N=C(C)[N-]C(C)C) in C2/c, COD 7043167", "rev-vdW-DF2": 145.1, "r²SCAN-D4": 129.1, "r²SCAN+rVV10": 149.4, "PBE0-D4": 122.7}, {"member": "In(C9H19N2)2Cl (C9H19N2 is CCC(=NC(C)C)[N-]C(C)C) in C2/c, hypothetical, packed as its analogue in COD 7005846", "rev-vdW-DF2": 130.9, "r²SCAN-D4": 116.8, "r²SCAN+rVV10": 136.3, "PBE0-D4": 111.6}, {"member": "In(iPr-guan)2Cl (iPr-guan is CC(C)N=C(N(C)C)[N-]C(C)C) in P2_1/c, hypothetical, packed as its analogue in COD 4300830", "rev-vdW-DF2": 138.8, "r²SCAN-D4": 124.0, "r²SCAN+rVV10": 144.4, "PBE0-D4": 116.8}], "agreement": {"margin": 2.0, "all methods": {"on_each_member's_sign": {"agree": 3, "disagree": 0}, "on_each_pair's_order": {"agree": 3, "disagree": 0}}, "r²SCAN-D4 against rev-vdW-DF2": {"on_each_member's_sign": {"agree": 3, "disagree": 0}, "on_each_pair's_order": {"agree": 3, "disagree": 0}, "mean_difference": -15.0, "mean_absolute_difference_as_percent_of_the_mean_size": 10.8, "mean_absolute_difference_in_changes_between_members_as_percent_of_their_mean_size": 13.4}, "r²SCAN+rVV10 against rev-vdW-DF2": {"on_each_member's_sign": {"agree": 3, "disagree": 0}, "on_each_pair's_order": {"agree": 3, "disagree": 0}, "mean_difference": 5.1, "mean_absolute_difference_as_percent_of_the_mean_size": 3.7, "mean_absolute_difference_in_changes_between_members_as_percent_of_their_mean_size": 9.2}, "PBE0-D4 against rev-vdW-DF2": {"on_each_member's_sign": {"agree": 3, "disagree": 0}, "on_each_pair's_order": {"agree": 3, "disagree": 0}, "mean_difference": -21.2, "mean_absolute_difference_as_percent_of_the_mean_size": 15.4, "mean_absolute_difference_in_changes_between_members_as_percent_of_their_mean_size": 21.8}}}]}